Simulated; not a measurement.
{"formula": "Li2IrO3", "space_group": "C2/m", "property": "the elastic constants, and the bulk, shear and Young's moduli", "method": {"name": "small strains, starting from the crystal as relaxed in rev-vdW-DF2", "program": "VASP 6.6.1", "run_in": "rev-vdW-DF2", "as_run": ["VASP strained the relaxed crystal, in rev-vdW-DF2."], "in_general": "The cell is strained slightly along each independent direction, its atoms are relaxed, and the elastic constants are read from the stresses, in the ground state's own method and magnetic order. The moduli are Hill's means for a dense polycrystal at 0 K. They say how a perfect crystal gives at first, and nothing of when it yields or breaks. Our DFT code, VASP or ABINIT gives the forces and stresses, and our own scripts fit the constants to them. Outside our DFT code they also relax the atoms, and they correct VASP's stress for its cutoff.", "caveats": ["The ground state's runs didn't search the filling of the open d or f shell, so a state of lower energy, perhaps with a gap, may have been missed."]}, "notes": ["VASP strained the relaxed crystal, in rev-vdW-DF2."], "caution": "Some of these results are doubtful; see the notes after them.", "structure": {"cell": {"a": 5.054, "b": 8.948, "c": 5.118, "beta": 109}, "sites": [["Li", "2a", 0, 0, 0], ["Li", "2d", 0, 0.5, 0.5], ["Li", "4g", 0, 0.3405, 0], ["Ir", "4h", 0, 0.1688, 0.5], ["O", "4i", 0.2319, 0, 0.7324], ["O", "8j", 0.2496, 0.1701, 0.2594]], "relaxed_in": "rev-vdW-DF2", "starting_structure": "a calculated one from the Open Quantum Materials Database"}, "values": {"bulk_modulus_in_GPa": null, "shear_modulus_in_GPa": null, "Young's_modulus_in_GPa": null}, "notes_on_the_results": {"notes": ["Stiffness: a strain of about 2% moves atoms by up to 0.14 Å, which gains up to 13 meV per atom, so the crystal is unstable or nearly so, and there are no reliable elastic constants.", "A linear fit to the stresses all the same gives, in GPa, C₁₁ = 135, C₁₂ = 45.6, C₁₃ = 64.4, C₂₂ = 195, C₂₃ = 68.3, C₃₃ = 186, C₄₄ = 47.0, C₅₅ = 47.5, C₆₆ = −116, C₁₅ = 6.3, C₂₅ = −2.1, C₃₅ = 1.1, C₄₆ = −52.5 (atoms relaxed under strains of about 2%, x along a and y in the plane of a and b). By those the crystal would be mechanically unstable. These numbers may be far off, and don't count as results."]}, "run_times": {"this_calculation": ["The learned potential PET-OMat, finite-difference Hessian to precondition DFT's relaxation, 12 runs (12 atoms): 9 to 12 s each on 4 vCPUs, summing to 2.0 min.", "VASP, rev-vdW-DF2 relaxation in a fixed cell for the elastic constants, 12 runs (12 atoms, 1,584 k-points, spin-polarised): from 29 min (4 steps) to 6.5 h (10 steps) on 16 vCPUs, summing to 33 h.", "VASP, rev-vdW-DF2 single point for the elastic constants (12 atoms, 1,584 k-points, spin-polarised): 19 min on 16 vCPUs (AMD EPYC).", "Together these used 531 vCPU-hours."]}}